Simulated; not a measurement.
{"material": "P4₂/mnm IrO₂(100) on I4/mmm TiAl₃(112)", "family": "joints between two conductors", "design": {"substrate": "TiAl3", "film": "IrO2", "fit": 1}, "method": "One abrupt interface between two stoichiometric slabs in vacuum, at 0 K, with the film strained to the substrate. Indices are on the axes of each space group's standard setting. Each crystal was relaxed beforehand in r²SCAN+rVV10 in VASP. The learned potential PET-MAD ranked its faces and endings, and with D3 chose the arrangement, and but for magnetic metals and some other magnets set the film's thinning and inner displacements and each slab's far face, which DFT holds as they are. r²SCAN+rVV10 in our DFT code (PAW, 480 eV, dipole correction) relaxed up to 6 Å on each side of the interface, and the same atoms of each slab alone, for up to three pairs of endings. The values are those of the pair with the highest work of separation less the cost of its two cuts, which is the potential's less what the bare slabs gain in DFT.", "check_against_measurements": {"summary": "The works were compared with published values for 30 pairs. The 6 pairs of solid elements, whose values rest on estimated surface energies, were 0.27 J/m² off (root mean square), but the 24 of a metal on a carbide, nitride or boride, mostly measured as liquid drops and then raised by 28% (the median by which the solid metals' calculated surface energies exceed their liquids' measured surface tensions), were 1.3 J/m² too high on average, and their differences hardly beat predicting none (1.15 against 1.26 J/m²). The work functions of 41 faces, nearly all of elements, were 0.31 eV off, and 0.11 eV too low on average. Works between other compounds, and the distance, are unchecked. About a fifth of the library was added after this comparison: most of its magnets, ordered alloys and semimetals, every crystal of over 24 atoms, and those with Pr, Nd or a noble gas.", "properties": {"work of separation": {"bar": "missed, with an error in a change of 1.18 J/m², against a bar of 0.45 and 1.44 for predicting no change", "least_change_taken_as_resolved": "1.45 J/m²"}, "contact potential": {"bar": "missed, with an error in a change of 0.41 eV, against a bar of 0.30 and 0.82 for predicting no change", "least_change_taken_as_resolved": "0.45 eV"}}}, "warnings": ["Nothing tests how far the two crystals would react in time, or whether this interface could be grown. Other faces, endings or oxygen contents can give very different values."], "caution": "Some of these results are doubtful; see the notes after them.", "substrate": {"formula": "TiAl3", "space_group": "I4/mmm", "lattice_lengths_A": [3.816, 3.816, 8.548], "face": "(112)", "cells_in_the_ending": 1, "outer_planes_before_relaxing": "TiAl₃, TiAl₃ at 2.3 Å", "on_the_relaxed_bare_face": "each element's outermost atom lies at a depth of 0.0 Å for Al and 0.2 Å for Ti", "bare_work_function_eV": 4.22}, "film": {"formula": "IrO2", "space_group": "P4_2/mnm", "lattice_lengths_A": [4.47, 4.47, 3.159], "face": "(100)", "cells_in_the_ending": 1, "outer_planes_before_relaxing": "O, Ir at 0.9 Å, O at 1.7 Å, O at 2.2 Å", "on_the_relaxed_bare_face": "each element's outermost atom lies at a depth of 0.0 Å for O and 0.9 Å for Ir", "note": "The lattice lengths are the unstrained crystal's, and the bare levels the strained film's.", "bare_work_function_eV": 6.1}, "fit": "6 cells of IrO₂(100) on 3 of TiAl₃(112), with [01-1] along [1-10], in 81.8 Å² and 180 atoms; the film is strained by −1.4% and −2.0% in the plane and +2.3% along its normal", "values": {"work_of_separation_J_per_m2": 4.74, "shortest_distance_across_A": 1.76, "contact_potential_eV": 1.89}, "standard_errors": {}, "definitions": {"work_of_separation_J_per_m2": "The energy to part the interface into two relaxed slabs, with the film still strained.", "shortest_distance_across_A": "The shortest distance between an atom of the substrate and one of the film.", "contact_potential_eV": "The film's work function less the substrate's, on the bare faces that join."}, "search": ["the learned potential PET-MAD, with D3's dispersion, relaxed 32 placings, and has a work of separation of 4.60 J/m² for this one", "TiAl₃ ends, before relaxing and in one cell of its face, in TiAl₃, TiAl₃ at 2.3 Å", "IrO₂ ends, before relaxing and in one cell of its face, in O, Ir at 0.9 Å, O at 1.7 Å, O at 2.2 Å"], "other_endings": [], "bonding": "shortest distance across 1.76 Å (O–Al, the film's atom first); contacts within 1.17 times their covalent radii and 0.7 Å of both atoms' shortest: O–Al 12.2 per nm² at 1.76–2.01 Å, O–Ti 6.1 per nm² at 1.84–2.13 Å, Ir–Ti 2.4 per nm² at 2.36–2.37 Å, Ir–Al 7.3 per nm² at 2.38–2.57 Å", "structure": {"cell_A": [[0.0, 5.396, 0.0], [-15.163, 0.0, 0.0], [0.0, 0.0, 40.32]], "symbols": "Ti Al Al Al Ti Al Al Al Ti Al Al Al Ti Al Al Al Ti Al Al Al Ti Al Al Al Ti Al Al Al Ti Al Al Al Ti Al Al Al Ti Al Al Al Ti Al Al Al Ti Al Al Al Ti Al Al Al Ti Al Al Al Ti Al Al Al Ti Al Al Al Ti Al Al Al Ti Al Al Al O Ir O O Ir O O Ir O O Ir O O Ir O O Ir O O Ir O O Ir O O Ir O O Ir O O Ir O O Ir O O Ir O O Ir O O Ir O O Ir O O Ir O O Ir O O Ir O O Ir O O Ir O O Ir O O Ir O O Ir O O Ir O O Ir O O Ir O O Ir O O Ir O O Ir O O Ir O O Ir O O Ir O O Ir O O Ir O O Ir O", "substrate_atoms": 72, "positions_from_the_learned_potential_A": [[-7.2, 2.7, 7.15], [-7.39, 0.0, 7.04], [-9.79, 1.39, 7.09], [-9.79, 4.01, 7.1], [-5.78, 0.0, 9.34], [-5.75, 2.7, 9.4], [-8.3, 4.05, 9.37], [-8.3, 1.35, 9.37], [-9.38, 2.7, 11.65], [-9.38, 5.4, 11.65], [-6.85, 1.35, 11.65], [-6.85, 4.05, 11.65], [-7.93, 0.0, 13.93], [-7.93, 2.7, 13.93], [-5.41, 4.05, 13.93], [-5.41, 1.35, 13.93], [-6.51, 2.61, 16.16], [-6.35, 5.3, 16.38], [-9.04, 1.33, 16.25], [-8.97, 4.02, 16.19], [-10.27, 5.22, 18.48], [-9.88, 2.48, 19.87], [-7.29, 3.57, 18.64], [-7.72, 1.06, 18.48], [-2.14, 2.7, 7.15], [-2.33, 0.0, 7.04], [-4.74, 1.39, 7.09], [-4.74, 4.01, 7.1], [-0.73, 0.0, 9.34], [-0.69, 2.7, 9.4], [-3.24, 4.05, 9.37], [-3.25, 1.35, 9.37], [-4.32, 2.7, 11.65], [-4.32, 5.4, 11.65], [-1.79, 1.35, 11.65], [-1.79, 4.05, 11.65], [-2.88, 5.4, 13.93], [-2.88, 2.7, 13.93], [-0.35, 4.05, 13.93], [-0.35, 1.35, 13.93], [-1.42, 2.72, 16.25], [-1.4, 0.04, 16.09], [-3.93, 1.31, 16.22], [-3.95, 4.01, 16.15], [-4.63, 0.0, 19.44], [-4.86, 2.64, 18.26], [-2.41, 4.24, 18.28], [-2.3, 1.62, 18.79], [-12.25, 2.7, 7.15], [-12.44, 0.0, 7.04], [-14.84, 1.39, 7.09], [-14.85, 4.01, 7.1], [-10.83, 0.0, 9.34], [-10.8, 2.7, 9.4], [-13.35, 4.05, 9.37], [-13.35, 1.35, 9.37], [-14.43, 2.7, 11.65], [-14.43, 5.4, 11.65], [-11.9, 1.35, 11.65], [-11.9, 4.05, 11.65], [-12.99, 0.0, 13.93], [-12.99, 2.7, 13.93], [-10.46, 4.05, 13.93], [-10.46, 1.35, 13.93], [-11.54, 2.72, 16.21], [-11.51, 0.01, 16.15], [-14.07, 1.41, 16.16], [-14.08, 4.09, 16.15], [-0.02, 0.17, 18.41], [-14.98, 2.82, 18.47], [-12.66, 4.16, 18.4], [-12.61, 1.4, 18.37], [-5.28, 4.82, 33.28], [-4.32, 0.76, 32.26], [-6.13, 0.62, 31.39], [-3.63, 5.14, 30.78], [-4.35, 3.49, 29.95], [-5.1, 1.86, 29.09], [-5.11, 4.56, 28.51], [-4.35, 0.78, 27.65], [-6.12, 0.59, 26.78], [-3.59, 5.08, 26.23], [-4.34, 3.46, 25.35], [-5.08, 1.81, 24.52], [-5.08, 4.5, 23.88], [-4.37, 0.76, 23.04], [-6.2, 0.65, 22.26], [-3.74, 5.2, 21.31], [-4.41, 3.41, 20.66], [-5.24, 1.73, 19.9], [-2.75, 1.22, 33.28], [-1.8, 2.56, 32.26], [-3.6, 2.42, 31.39], [-1.1, 1.55, 30.78], [-1.83, 5.29, 29.95], [-2.58, 3.66, 29.09], [-2.58, 0.96, 28.51], [-1.82, 2.58, 27.65], [-3.59, 2.39, 26.78], [-1.06, 1.49, 26.23], [-1.82, 5.26, 25.35], [-2.56, 3.61, 24.51], [-2.57, 0.89, 23.87], [-1.83, 2.53, 23.04], [-3.63, 2.4, 22.27], [-1.12, 1.49, 21.47], [-1.81, 5.22, 20.61], [-2.47, 3.28, 19.87], [-12.86, 4.82, 33.28], [-11.91, 0.76, 32.26], [-13.71, 0.62, 31.39], [-11.21, 5.14, 30.78], [-11.94, 3.49, 29.95], [-12.69, 1.86, 29.09], [-12.69, 4.56, 28.51], [-11.93, 0.78, 27.65], [-13.7, 0.59, 26.78], [-11.17, 5.08, 26.23], [-11.94, 3.47, 25.36], [-12.67, 1.82, 24.52], [-12.66, 4.52, 23.87], [-11.9, 0.78, 23.03], [-13.72, 0.63, 22.3], [-11.12, 5.19, 21.48], [-11.83, 3.59, 20.62], [-12.5, 1.77, 20.09], [-0.23, 3.02, 33.28], [-14.43, 4.35, 32.26], [-1.07, 4.22, 31.39], [-13.73, 3.34, 30.78], [-14.46, 1.69, 29.95], [-0.05, 0.06, 29.09], [-0.05, 2.76, 28.51], [-14.46, 4.38, 27.65], [-1.06, 4.19, 26.78], [-13.7, 3.28, 26.23], [-14.46, 1.66, 25.35], [-0.04, 0.03, 24.5], [-0.04, 2.71, 23.88], [-14.47, 4.35, 23.03], [-1.15, 4.23, 22.28], [-13.81, 3.32, 21.54], [-14.43, 1.66, 20.68], [-15.02, 5.17, 20.18], [-10.33, 1.22, 33.28], [-9.38, 2.56, 32.26], [-11.18, 2.42, 31.39], [-8.68, 1.55, 30.78], [-9.41, 5.29, 29.95], [-10.16, 3.66, 29.09], [-10.16, 0.96, 28.51], [-9.41, 2.58, 27.65], [-11.17, 2.39, 26.78], [-8.65, 1.49, 26.23], [-9.4, 5.29, 25.37], [-10.15, 3.66, 24.6], [-10.13, 0.98, 23.91], [-9.46, 2.69, 23.14], [-11.26, 2.52, 22.36], [-8.94, 1.94, 21.4], [-9.12, 0.17, 20.56], [-8.95, 3.91, 19.27], [-7.81, 3.02, 33.28], [-6.85, 4.35, 32.26], [-8.66, 4.22, 31.39], [-6.15, 3.34, 30.78], [-6.88, 1.69, 29.95], [-7.63, 0.06, 29.09], [-7.63, 2.76, 28.51], [-6.88, 4.38, 27.65], [-8.65, 4.19, 26.78], [-6.12, 3.28, 26.23], [-6.87, 1.67, 25.36], [-7.62, 0.04, 24.53], [-7.62, 2.76, 23.91], [-6.88, 4.4, 23.06], [-8.68, 4.35, 22.28], [-6.21, 3.45, 21.46], [-7.11, 1.82, 20.65], [-6.43, 5.16, 18.48]], "relaxed_positions_A": [[-7.2, 2.7, 7.15], [-7.39, 0.0, 7.04], [-9.79, 1.39, 7.09], [-9.79, 4.01, 7.1], [-5.78, 0.0, 9.34], [-5.75, 2.7, 9.4], [-8.3, 4.05, 9.37], [-8.3, 1.35, 9.37], [-9.38, 2.7, 11.65], [-9.38, 5.4, 11.65], [-6.85, 1.35, 11.65], [-6.85, 4.05, 11.65], [-7.93, 0.0, 13.93], [-7.93, 2.7, 13.93], [-5.41, 4.05, 13.93], [-5.41, 1.35, 13.93], [-6.52, 2.59, 16.17], [-6.36, 5.27, 16.48], [-9.02, 1.3, 16.25], [-8.96, 3.98, 16.18], [-10.25, 5.2, 18.52], [-9.93, 2.51, 19.88], [-7.24, 3.58, 18.77], [-7.69, 1.09, 18.54], [-2.14, 2.7, 7.15], [-2.33, 0.0, 7.04], [-4.74, 1.39, 7.09], [-4.74, 4.01, 7.1], [-0.73, 0.0, 9.34], [-0.69, 2.7, 9.4], [-3.24, 4.05, 9.37], [-3.25, 1.35, 9.37], [-4.32, 2.7, 11.65], [-4.32, 5.4, 11.65], [-1.79, 1.35, 11.65], [-1.79, 4.05, 11.65], [-2.88, 5.4, 13.93], [-2.88, 2.7, 13.93], [-0.35, 4.05, 13.93], [-0.35, 1.35, 13.93], [-1.43, 2.72, 16.29], [-1.39, 0.04, 16.11], [-3.93, 1.28, 16.27], [-3.96, 3.98, 16.13], [-4.56, 0.08, 19.48], [-4.85, 2.66, 18.3], [-2.42, 4.29, 18.3], [-2.26, 1.67, 18.86], [-12.25, 2.7, 7.15], [-12.44, 0.0, 7.04], [-14.84, 1.39, 7.09], [-14.85, 4.01, 7.1], [-10.83, 0.0, 9.34], [-10.8, 2.7, 9.4], [-13.35, 4.05, 9.37], [-13.35, 1.35, 9.37], [-14.43, 2.7, 11.65], [-14.43, 5.4, 11.65], [-11.9, 1.35, 11.65], [-11.9, 4.05, 11.65], [-12.99, 0.0, 13.93], [-12.99, 2.7, 13.93], [-10.46, 4.05, 13.93], [-10.46, 1.35, 13.93], [-11.53, 2.71, 16.23], [-11.49, -0.01, 16.17], [-14.05, 1.41, 16.18], [-14.06, 4.09, 16.16], [-0.01, 0.17, 18.41], [-15.0, 2.83, 18.47], [-12.67, 4.16, 18.41], [-12.57, 1.4, 18.41], [-5.3, 4.86, 33.31], [-4.34, 0.8, 32.29], [-6.15, 0.66, 31.42], [-3.64, 5.19, 30.81], [-4.37, 3.53, 29.98], [-5.12, 1.91, 29.12], [-5.13, 4.61, 28.54], [-4.37, 0.83, 27.68], [-6.14, 0.63, 26.81], [-3.61, 5.13, 26.26], [-4.36, 3.51, 25.38], [-5.09, 1.86, 24.57], [-5.1, 4.56, 23.92], [-4.39, 0.81, 23.08], [-6.23, 0.71, 22.34], [-3.75, 5.24, 21.32], [-4.41, 3.44, 20.69], [-5.25, 1.76, 19.97], [-2.77, 1.27, 33.31], [-1.82, 2.6, 32.29], [-3.62, 2.46, 31.42], [-1.12, 1.59, 30.81], [-1.85, 5.33, 29.98], [-2.59, 3.7, 29.12], [-2.6, 1.01, 28.54], [-1.84, 2.63, 27.68], [-3.61, 2.43, 26.81], [-1.08, 1.53, 26.26], [-1.84, 5.31, 25.38], [-2.57, 3.66, 24.54], [-2.58, 0.94, 23.91], [-1.84, 2.58, 23.07], [-3.64, 2.45, 22.32], [-1.14, 1.55, 21.52], [-1.83, 5.27, 20.63], [-2.46, 3.31, 19.88], [-12.88, 4.86, 33.31], [-11.92, 0.8, 32.29], [-13.73, 0.66, 31.42], [-11.23, 5.19, 30.81], [-11.95, 3.53, 29.98], [-12.7, 1.91, 29.12], [-12.71, 4.61, 28.54], [-11.95, 0.83, 27.68], [-13.72, 0.63, 26.81], [-11.19, 5.13, 26.26], [-11.96, 3.52, 25.4], [-12.7, 1.88, 24.55], [-12.68, 4.57, 23.91], [-11.93, 0.83, 23.08], [-13.75, 0.7, 22.35], [-11.16, 5.27, 21.57], [-11.83, 3.7, 20.67], [-12.51, 1.85, 20.11], [-0.24, 3.07, 33.31], [-14.45, 4.4, 32.29], [-1.09, 4.26, 31.42], [-13.75, 3.39, 30.81], [-14.48, 1.73, 29.98], [-0.07, 0.11, 29.12], [-0.07, 2.81, 28.54], [-14.48, 4.42, 27.68], [-1.08, 4.23, 26.81], [-13.72, 3.33, 26.26], [-14.48, 1.71, 25.38], [-0.05, 0.07, 24.55], [-0.06, 2.76, 23.91], [-14.48, 4.39, 23.07], [-1.16, 4.29, 22.33], [-13.84, 3.43, 21.54], [-14.45, 1.73, 20.71], [-15.02, 5.24, 20.21], [-10.35, 1.27, 33.31], [-9.4, 2.6, 32.29], [-11.2, 2.46, 31.42], [-8.7, 1.59, 30.81], [-9.43, 5.33, 29.98], [-10.18, 3.7, 29.12], [-10.18, 1.01, 28.54], [-9.42, 2.63, 27.68], [-11.19, 2.43, 26.81], [-8.66, 1.53, 26.26], [-9.43, 5.34, 25.4], [-10.17, 3.71, 24.64], [-10.17, 1.04, 23.95], [-9.49, 2.73, 23.16], [-11.31, 2.58, 22.4], [-9.0, 1.97, 21.42], [-9.16, 0.19, 20.58], [-8.94, 3.91, 19.25], [-7.83, 3.07, 33.31], [-6.87, 4.4, 32.29], [-8.67, 4.26, 31.42], [-6.17, 3.39, 30.81], [-6.9, 1.73, 29.98], [-7.65, 0.11, 29.12], [-7.65, 2.81, 28.54], [-6.9, 4.42, 27.68], [-8.66, 4.23, 26.81], [-6.14, 3.33, 26.26], [-6.9, 1.72, 25.38], [-7.64, 0.08, 24.57], [-7.65, 2.8, 23.93], [-6.9, 4.44, 23.1], [-8.69, 4.39, 22.29], [-6.2, 3.49, 21.53], [-7.14, 1.86, 20.72], [-6.42, 5.18, 18.49]], "largest_force_eV_per_A": 0.043}, "notes_on_the_results": {"warnings": ["The joined cell has rearranged, moving an atom of Al in TiAl₃ by 1.4 Å and an atom of O in IrO₂ by 1.9 Å, and another search could end elsewhere.", "The crystals have begun to react or mix, and the values include that. These atoms have lost at least half of their shortest bonds to their own crystal, and are bonded to the other: 2 O of IrO₂ (from Ir to Al)."]}, "run_times": ["structure search with the learned potential PET-MAD and D3 (180 atoms): 635 s on 16 vCPUs (AMD EPYC).", "r²SCAN+rVV10 relaxation of a slab in our DFT code, 3 runs (72 to 180 atoms): 43 to 704 s each on 16 vCPUs (AMD EPYC).", "r²SCAN+rVV10 single point of a slab in our DFT code, 3 runs (72 to 180 atoms): 36 to 364 s each on 16 vCPUs (AMD EPYC, Intel Xeon)."]}